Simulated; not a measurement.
{"title": "Si₂H₆(g) → SiH₃* + SiH₃*, at two bonded surface atoms (bare Ga and bare N) on GaN(10-10)", "sort": "dissociative adsorption", "process": "epitaxy on GaN from the vapour, or its doping, pretreatment or contamination", "equation": "Si₂H₆(g) → SiH₃* + SiH₃*", "surface": "GaN(10-10): the unreconstructed m-plane. It is clean. The site is two bonded surface atoms (Ga and N), which are bare. In the equation, * marks a group on the surface.", "molecules": ["disilane"], "series": [{"series": "dissociative adsorption, as the reaction changes (crystal: GaN; face: (10-10); cover of the other sites: none; at two bonded surface atoms (bare Ga and bare N))", "what_changes": "the reaction", "here": "Si₂H₆(g) → SiH₃* + SiH₃*"}, {"series": "dissociative adsorption, as the face changes (reaction: Si₂H₆(g) → SiH₃* + SiH₃*; crystal: GaN; cover of the other sites: none)", "what_changes": "the face", "here": "(10-10), at two bonded surface atoms (bare Ga and bare N)"}, {"series": "dissociative adsorption, as the crystal changes (reaction: Si₂H₆(g) → SiH₃* + SiH₃*; face: (10-10); cover of the other sites: none; site: two bonded surface atoms)", "what_changes": "the crystal", "here": "GaN, at two bonded surface atoms (bare Ga and bare N)"}, {"series": "dissociative adsorption, as the site changes (reaction: Si₂H₆(g) → SiH₃* + SiH₃*; crystal: GaN; face: (10-10); cover of the other sites: none)", "what_changes": "the site", "here": "at two bonded surface atoms (bare Ga and bare N)"}], "method": {"slab": "The slab has 6 atomic layers, and was built at the bulk's r²SCAN+rVV10 lattice constants. Its lowest two layers are held, as is the underside's ending of H. The top's reconstruction and cover were chosen, and weren't tested against others. For this record DFT relaxed all but the 48 held atoms of the slab's 112 (Ga₄₈N₄₈H₁₆), in a periodic cell of 12.71 by 10.35 Å at 90° (1.32 nm²) that is 25 Å high.", "dft": "Plane-wave PAW DFT in our DFT code, with a cutoff of 510 eV (around which the plane waves fade out), a 2×2 mesh of k-points shifted from Γ by 0.5 and 0.5 of a step, Gaussian smearing of 0.02 eV and a dipole correction. Each gas is one molecule in a box, at the same cutoff. Structures were converged on r²SCAN+rVV10's own forces, to 0.03 eV/Å unless a doubt says otherwise, by our optimiser, in which a learned potential only chooses the next point. Each energy is then a single point with a search for lower electronic states, magnetic ones included. The values in HSE06-D3(BJ), rev-vdW-DF2, RPBE and ωB97M-V are such single points on r²SCAN+rVV10's structures, and not those methods' own minima or saddles. RPBE has no dispersion term, so can put a state that dispersion binds, as it does a large adsorbed molecule, far too high.", "search": "Paths were searched with the potential PET-MAD (PET-MAD-S 1.6, learned from r²SCAN without spin), with D3(BJ) added. From 2 choices of reacting atoms it relaxed 240 poses with the bonds half made, tried to climb from 29 of them to saddles, and drove the bonds from 78 other starts, and found 0 paths. The choices were of these sorts: SiH₃ goes to the Ga atom and SiH₃ to the N atom; SiH₃ goes to the N atom and SiH₃ to the Ga atom. A path, or another reaction altogether, may exist.", "zero_point_terms": "They are harmonic, from the vibrations of 14 atoms at and around the reacting bonds, with all the others held. Each is for r²SCAN+rVV10's own states, and needn't suit a method whose value is between others."}, "known_errors": ["This sort of step missed our check against measurements. Against 3 measured activation energies of hydrides' and HCl's sticking on Si(001) and Ge(001), with zero-point terms added and the lowest of our mechanisms for each, r²SCAN+rVV10 was off by 0.33 eV on average (98% of their mean size), and too low in each. On the same structures the error was 0.26 eV (77%) in HSE06-D3(BJ), 0.21 eV (62%) in rev-vdW-DF2, 0.19 eV (57%) in RPBE. An apparent activation energy of sticking is only a rough measure of the saddle's energy from the gas.", "In 94 random steps of this kind, a second search with two to four times the tries found a path more than 0.1 eV lower, or one with no barrier, in 6, where barriers averaged 1.0 eV. Six slower ones hadn't ended, and neither search can find a mechanism that wasn't among its routes.", "On our structures, mostly of non-metals, VASP's single points repeated 133 of r²SCAN+rVV10's barriers to 0.008 eV on average (1% of their mean size), and 159 reaction energies to 0.012 eV (1%). A finer k-mesh moved such values by under 0.01 eV on average (under 1%), and by 0.17 eV at most.", "Energies are electronic ones, extrapolated to no smearing, with no zero-point, thermal or entropy terms and no spin–orbit coupling. They hold for this slab and coverage, and the slab's size wasn't varied for this case."], "reacting_bonds": {"where_the_product's_search_began": "SiH₃ goes to the Ga atom and SiH₃ to the N atom", "bonds_to_form": ["Si113–Ga2", "Si114–N6"], "bonds_to_break": ["Si113–Si114"]}, "outcome": "No path for this step was found, so the barrier is unknown. One search ended thus: “The search with the potential found no path.” The product is the lowest that a separate search with the potential found, relaxed by DFT.", "values": [{"quantity": "barrier", "definition": "No path was found.", "eV": null}, {"quantity": "reaction energy", "definition": "The energy of the surface after the step less that of the reactants apart. It's negative where the step releases energy.", "eV": {"r²SCAN+rVV10": -2.86, "HSE06-D3(BJ)": -3.08, "rev-vdW-DF2": -2.62, "RPBE": -1.67, "ωB97M-V": -3.0}, "agreement": "The slab's 4 methods with dispersion agree on the sign, and span 0.46 eV, or 16% of r²SCAN+rVV10's value. RPBE, without dispersion, has the same sign as r²SCAN+rVV10.", "zero_point_term_to_add_eV": {"r²SCAN+rVV10": 0.07}}], "states": {"about": "All of these are r²SCAN+rVV10's, unless a key names another method. An atom's number is its place in the cell, and a bonded neighbour is any atom within about 1.3 times the sum of the covalent radii, which at a saddle can be a mere contact. Energies count from the surface before the step, with any arriving gas far away. Stiff vibrations are the harmonic ones above 1300 cm⁻¹, of the atoms around the reacting bonds alone. Bader's charges are left out where their basins were doubtful, and on a slab with covalent bonds between like atoms, where their signs can mislead. Löwdin's are on another scale, and are too positive by the electrons that their orbitals miss, as their mean shows. A slab's gap and edges are those of the whole thin slab at its k-points, surface states and underside included, so they aren't the material's own. Those points omit Γ, so they can overstate even the slab's gap, and serve only to compare states. Where a molecule has no bound empty level, its LUMO is a state of its box. The dipole is the whole cell's, and is positive where its positive end is on top.", "in_order": [{"state": "the surface before the step", "is": "a minimum", "bonded_neighbours_Å": {"Ga2": "N6 1.81, N22 1.90, N23 1.90", "N6": "Ga2 1.81, Ga26 1.88, Ga27 1.88"}, "bader_charges_e": {"Ga2": 1.55, "N6": -1.59}, "loewdin_charges_e": {"Ga2": 0.92, "N6": -0.84, "mean of all atoms": 0.02}, "gap_eV": {"r²SCAN+rVV10": 2.66, "HSE06-D3(BJ)": 3.49}, "band_edges_from_the_vacuum_eV": {"r²SCAN+rVV10": {"highest_filled": -5.93, "lowest_empty": -3.26}, "HSE06-D3(BJ)": {"highest_filled": -6.32, "lowest_empty": -2.84}}, "dipole_e_Å": 0.14}, {"state": "the arriving gas", "is": "a molecule of Si₂H₆", "lengths_Å": {"Si113–Si114": 2.34}, "stiff_vibrations_per_cm": [2209, 2214, 2215, 2216, 2224, 2225], "bonded_neighbours_Å": {"Si113": "H118 1.48, H119 1.48, H120 1.48, Si114 2.34", "Si114": "H117 1.48, H116 1.48, H115 1.48, Si113 2.34"}, "loewdin_charges_e": {"Si113": 0.4, "Si114": 0.4, "mean of all atoms": 0.05}, "homo_lumo_gap_eV": {"r²SCAN+rVV10": 7.19, "HSE06-D3(BJ)": 7.45}}, {"state": "the surface after the step", "is": "a minimum", "energy_eV": -2.86, "lengths_Å": {"Si113–Ga2": 2.4, "Si114–N6": 1.73, "Si113–Si114": 3.71}, "stiff_vibrations_per_cm": [1825, 2164, 2200, 2211, 2251, 2266], "bonded_neighbours_Å": {"Ga2": "N22 1.97, N23 1.97, N6 2.04, Si113 2.40", "N6": "Si114 1.73, Ga26 1.98, Ga27 1.98, Ga2 2.04", "Si113": "H120 1.49, H118 1.49, H119 1.49, Ga2 2.40", "Si114": "H117 1.48, H116 1.48, H115 1.56, N6 1.73"}, "bader_charges_e": {"Ga2": 1.21, "N6": -1.95, "Si113": 1.98, "Si114": 2.87, "sum over the atoms from the gas": 0.74}, "loewdin_charges_e": {"Ga2": 0.6, "N6": -0.86, "Si113": 0.32, "Si114": 0.9, "mean of all atoms": 0.02}, "gap_eV": {"r²SCAN+rVV10": 2.65, "HSE06-D3(BJ)": 3.49}, "band_edges_from_the_vacuum_eV": {"r²SCAN+rVV10": {"highest_filled": -5.78, "lowest_empty": -3.13}, "HSE06-D3(BJ)": {"highest_filled": -6.23, "lowest_empty": -2.73}}, "dipole_e_Å": 0.17, "other_bonds_since_the_reactants": "Ga10–H115 formed"}]}, "structures": {"about": "Positions in Å of the reacting groups and the atoms that hold them, with the vacuum along +z. The slab is periodic in its plane, so two bonded atoms may be printed a cell apart. The minima and saddles are r²SCAN+rVV10's.", "the surface before the step": "Ga2 4.77 2.72 13.64; N6 4.77 4.51 13.89; Ga10 4.77 7.90 13.64; N22 3.18 1.90 13.00; N23 6.35 1.90 13.00; Ga26 3.18 5.13 13.09; Ga27 6.35 5.13 13.09", "the surface after the step": "Ga2 4.77 2.51 14.06; N6 4.77 4.55 13.96; Ga10 4.77 7.87 13.73; N22 3.21 1.93 13.00; N23 6.32 1.93 13.00; Ga26 3.13 5.13 13.00; Ga27 6.40 5.13 13.00; Si113 4.78 1.62 16.29; Si114 4.77 5.26 15.54; H115 4.76 6.80 15.35; H116 3.54 5.02 16.32; H117 6.00 5.02 16.31; H118 6.01 0.80 16.49; H119 4.79 2.68 17.34; H120 3.57 0.79 16.52"}, "run_times": ["relaxations with the learned potential PET-MAD and D3(BJ) (112 atoms): 22 s on 8 vCPUs (Intel Xeon).", "search for the step's paths with the learned potential PET-MAD and D3(BJ), 2 runs (120 atoms): 3,209 to 6,379 s each on 16 vCPUs (AMD EPYC).", "search for the lowest product with the learned potential PET-MAD and D3(BJ) (120 atoms): 346 s on 16 vCPUs (AMD EPYC).", "r²SCAN+rVV10 relaxation in our DFT code, with the learned potential PET-MAD choosing the steps, 2 runs (112 to 120 atoms): 55 to 185 s each on 16 vCPUs (AMD EPYC, Intel Xeon).", "r²SCAN+rVV10 single point in our DFT code, with a search for lower electronic states, 2 runs (112 to 120 atoms): 89 to 154 s each on 16 vCPUs (AMD EPYC).", "r²SCAN+rVV10 relaxation of a molecule in our DFT code, with the learned potential PET-MAD choosing the steps (8 atoms): 16 s on 8 vCPUs (AMD EPYC).", "r²SCAN+rVV10 single point of a molecule in our DFT code, with a search for lower electronic states (8 atoms): 25 s on 8 vCPUs (AMD EPYC).", "rev-vdW-DF2 single point of a molecule in our DFT code, with a search for lower electronic states (8 atoms): 11 s on 8 vCPUs (AMD EPYC).", "RPBE single point of a molecule in our DFT code, with a search for lower electronic states (8 atoms): 6 s on 8 vCPUs (AMD EPYC).", "HSE06-D3(BJ) single point of a molecule in our DFT code, with a search for lower electronic states (8 atoms): 13 s on 8 vCPUs (AMD EPYC).", "ωB97M-V single point of a molecule in our DFT code, with a search for lower electronic states (8 atoms): 54 s on 8 vCPUs (AMD EPYC).", "rev-vdW-DF2 single point in our DFT code, with a search for lower electronic states, 2 runs (112 to 120 atoms): 70 to 105 s each on 16 vCPUs (AMD EPYC).", "RPBE single point in our DFT code, with a search for lower electronic states, 2 runs (112 to 120 atoms): 53 to 119 s each on 16 vCPUs (AMD EPYC, Intel Xeon).", "HSE06-D3(BJ) single point in our DFT code, with a search for lower electronic states (112 atoms): 26 s on one H200.", "ωB97M-V single point in our DFT code, with a search for lower electronic states (112 atoms): 59 s on one H200.", "HSE06-D3(BJ) single point in our DFT code, with a search for lower electronic states (120 atoms): 2,458 s on 16 vCPUs (Intel Xeon).", "ωB97M-V single point in our DFT code, with a search for lower electronic states (120 atoms): 8,081 s on 16 vCPUs (Intel Xeon).", "r²SCAN+rVV10 force constants by finite differences in our DFT code, 2 runs (112 to 120 atoms): 382 to 1,346 s each on 16 vCPUs (AMD EPYC).", "r²SCAN+rVV10 force constants by finite differences in our DFT code (8 atoms): 80 s on 8 vCPUs (AMD EPYC)."]}